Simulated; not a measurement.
{"formula": "Co2FeGe", "space_group": "Fm-3m", "property": "dilute substitutional solute", "of": {"solute": "Sb"}, "method": {"name": "r²SCAN supercell, relaxed in a fixed cell and corrected for its strain", "program": "dft", "known_error": "In pure non-magnetic metals, plain r²SCAN missed 22 measured heats of solution by 0.13 eV on average and up to 0.5, 32 changes of volume by 0.6 Å³ and up to 3.8, with transition metals' the worst, and 18 bindings with a vacancy by 0.07 eV and up to 0.2, and all three heats at saturation were 0.3 to 0.7 eV too high; no compound was checked; no magnet was checked in this functional."}, "notes": ["One atom of Sb took the place of one of Ge or Fe or Co in a ferromagnetic supercell of 64 atoms that repeats every 9.9 Å, and the atoms were relaxed in the fixed cell. Each of three unlike sites was calculated.", "The remaining notes are on the crystal's structure and ground state.", "r²SCAN can give a metal moments that are too large, or that the real one lacks, and can choose the wrong order."], "values": {"replaces": "Ge", "heat_of_solution_from_its_element_eV": 0.8, "chemical_potential_of_the_replaced_atom_for_that_heat_from_its_element_eV": -0.39, "heat_of_solution_at_saturation_eV": 0.99, "change_of_volume_Å3_per_solute_atom": 8.1}, "structure": {"cell": {"a": 5.703}, "sites": [["Co", "8c", 0.25, 0.25, 0.25], ["Fe", "4a", 0, 0, 0], ["Ge", "4b", 0.5, 0.5, 0.5]], "relaxed_in": "r²SCAN", "starting_structure": "a calculated one from the Materials Project"}, "ground_state": {"method": "r²SCAN", "program": "dft", "energy_above_hull_meV_per_atom": 0, "magnetic_order": "ferromagnetic"}, "notes_on_the_results": {"notes": ["Its heat of solution on Ge is 0.80 eV, counted from rhombohedral Sb (space group R-3m). That is for the growth of the host that favours the solute most, with a chemical potential, counted from the element at 0 K, of −0.39 eV for Ge, in equilibrium with elemental Co and solid Fe₂Co₃Ge from Alexandria. The heat would be 2.22 eV on Fe and 4.72 eV on Co, in the growth that favours each. So those differences needn't be site preferences. The Sb prefers the site of Ge to that of Fe by 1.61 eV where the host is grown poorest in Ge, the site of Ge to that of Fe by 1.24 eV where it is poorest in Fe, and the site of Ge to that of Fe by 1.54 eV where it is poorest in Co. At saturation the heat on Ge is 0.99 eV, with chemical potentials, counted from the elements at 0 K, of −0.19 eV for Sb and −0.39 eV for Ge, in equilibrium with elemental Co, solid Fe₂Co₃Ge from Alexandria and solid CoSb₃ from the Materials Project. That heat depends on how stable solid Fe₂Co₃Ge really is, for which only a predicted structure was used. The higher the heat at saturation, the less dissolves.", "With the Sb on Ge, relaxing moves the nearest atoms: 8 Co by 0.06 Å outwards; 6 Fe by 0.03 Å outwards. The Sb stays on the site, and as nearest neighbours has 8 Co at 2.53 Å and 6 Fe at 2.88 Å. By the cell's stress and the host's bulk modulus, each atom of Sb would swell the crystal by 8.1 Å³, or 70% of a mean atom's volume. For the fixed cell's strain, 0.04 eV has been taken off its energy there. For a large misfit, larger cells changed the heats by up to 0.2 eV in our three tests, and may change them by more. The Sb has next to no moment. It changes the crystal's net moment by +0.98 μB.", "On Fe the Sb would change the volume by +10.7 Å³, and has 8 Co at 2.52 Å and 6 Ge at 2.94 Å. On Co it would change the volume by +18.2 Å³, and has 4 Fe at 2.54 Å, 4 Ge at 2.71 Å and 6 Co at 2.83 Å.", "No site between the atoms was calculated. Each cell was relaxed again after the Sb had been pushed 0.3 Å off its place, so that no symmetry could hold it. That gained no more than 0.02 eV. A lower form may still have been missed. Zero-point motion and the entropy of vibrations are left out."]}, "run_times": {"this_property": ["Choice of a supercell: 4 s on 16 vCPUs (AMD EPYC).", "r²SCAN single point (4 atoms, 3,456 k-points, spin-polarised): 11 s on 4 vCPUs (AMD EPYC).", "r²SCAN single point, 2 runs (4 atoms, 3,456 k-points, spin-polarised): 10 s each on 4 vCPUs (AMD EPYC).", "r²SCAN single point, 3 runs (64 atoms, 6×6×6 k-mesh, spin-polarised): 94 s to 2.9 min each on 16 vCPUs (AMD EPYC), summing to 6.2 min.", "r²SCAN relaxation in a fixed cell, 9 runs (64 atoms, 3×3×3 k-mesh, spin-polarised): from 33 s (4 steps) to 4.9 min (5 steps) on 16 vCPUs (AMD EPYC), summing to 17 min.", "Together these used 6.3 vCPU-hours.", "Its runs, timed or not, include those on the perfect crystal, but not any shared ones behind its elements' energies and its competing phases."]}}